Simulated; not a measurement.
{"formula": "Na4Pu3HfS8", "space_group": "R-3m", "property": "orbital make-up of the electronic states", "method": {"name": "r²SCAN, with Löwdin's projections of the states", "program": "our DFT code", "known_error": "In our tests on 61 crystals, our DFT code and VASP agreed within 0.05 eV on a centre and 1 point on a share nine times in ten, but another choice of orbitals often changes a share by 10 to 60% of itself, and typically moves a centre by 0.1 eV, or by 0.3 for an early metal's d and 0.7 for a metal's p."}, "notes": ["Our DFT code projects the states on free atoms' orbitals, made orthogonal by Löwdin's method, and our own script averages over energy, so counts and shares are approximate.", "A shell's centre is the mean energy of the middle 80% of its filled states, over all its element's atoms, and its marks are the means around their 10% and 90% points. Its count includes its share of the bonds, so a formally empty shell has one too.", "Energies are from the Fermi level, and states are counted down to −12 eV, or −17 for Pu 6d, Hf 5d and S 3p. A shell may have gaps between its marks, so its centre is a mean and needn't be a level. Weight in a distant band can pull a mark far out, and the centre too.", "In reality the 5f states of Pu are much changed by spin–orbit coupling and by correlation, which are left out, so their figures are only a rough guide.", "Densities of states are of both spins, and are converged to about 5%, except beside narrow peaks and in dips. Those at the Fermi level are averaged over about 0.1 eV, so beside a steep edge they take in its tail.", "The rest of the states lies in shells that aren't named, such as most elements' outer s, or in no orbital, as between the atoms. Most metals' empty p shells aren't projected on, so their neighbours' counts and shares take in part of that weight.", "The d shell of Pu is wide enough to take in part of the neighbours' states, so its weight in the filled states and at the Fermi level can be too high.", "These states are calculated without spin–orbit coupling, which would split Hf 5d.", "The remaining notes are on the crystal's structure and ground state.", "A partly filled 5f shell has several states in r²SCAN, and a calculation can end in one that is up to 0.1 eV per atom above the lowest, with another gap and another ranking of the magnetic orders. In our tests, r²SCAN's volumes for metals with moments on plutonium ran from 6% too small to 10% too large.", "The ground state's moments on plutonium are the spins alone, without the orbital moments that spin–orbit coupling brings. The real moments on plutonium, and their order, may be quite different, and in many such metals they vanish.", "DFT can miss strong correlation in the 5f bands of plutonium, so the real states at the Fermi level may be quite different.", "r²SCAN can give a metal moments that are too large, or that the real one lacks, and can choose the wrong order."], "caution": "The crystal's structure or ground state is in some doubt; see the notes after the results.", "values": {"filled_shells": {"Pu 6d": {"electrons_per_atom": 2.0, "centre_eV": null, "lower_mark_eV": null, "upper_mark_eV": -3.0}, "Pu 5f": {"electrons_per_atom": 5.4, "centre_eV": -1.0, "lower_mark_eV": -2.4, "upper_mark_eV": -0.5}, "Hf 5d": {"electrons_per_atom": 2.5, "centre_eV": null, "lower_mark_eV": null, "upper_mark_eV": -2.5}, "S 3p": {"electrons_per_atom": 4.7, "centre_eV": -4.01, "lower_mark_eV": -5.3, "upper_mark_eV": -3.0}}, "states_at_the_fermi_level_per_eV_per_atom": 0.5, "mean_states_per_eV_per_atom_in_ranges_from_the_fermi_level": {"−1.5 to 0 eV": 0.62, "−0.3 to 0 eV": 0.21, "0 to 0.3 eV": 0.4, "0 to 1.5 eV": 0.5}, "shares_at_the_fermi_level_percent": {"Pu 5f": 75, "Pu 6d": 11, "Hf 5d": 6, "S 3p": 4, "the rest": 3}, "states_at_the_fermi_level_per_eV_per_atom_of_its_element": {"Pu 6d": 0.31, "Pu 5f": 2.02, "Hf 5d": 0.46, "S 3p": 0.043}}, "structure": {"cell": {"a": 8.009, "c": 19.781}, "sites": [["Na", "3a", 0, 0, 0], ["Na", "9e", 0.5, 0, 0], ["Pu", "9d", 0.5, 0, 0.5], ["Hf", "3b", 0, 0, 0.5], ["S", "6c", 0, 0, 0.246], ["S", "18h", 0.1543, 0.8457, 0.5746]], "relaxed_in": "r²SCAN", "starting_structure": "a calculated one from the Alexandria database"}, "ground_state": {"method": "r²SCAN", "program": "our DFT code", "energy_above_hull_meV_per_atom": 18, "magnetic_order": "ferromagnetic", "kind_of_order_is_decided_in_this_method": false}, "notes_on_the_results": {"notes": ["Part of Pu 6d lies far down, among the s bands, which pull its lower mark down to −13.8 eV, and can pull its centre too, which comes out at −6.02 eV, so neither is given as a value.", "Part of Hf 5d lies far down, among the s bands, which pull its lower mark down to −11.9 eV, and can pull its centre too, which comes out at −5.20 eV, so neither is given as a value.", "Within 1.5 eV of the Fermi level the density of states, per eV and atom and averaged over about 0.1 eV, is highest (1.39) at −0.65 eV. It stays above half of that from −0.78 to −0.48 eV. Within 1.5 eV of the Fermi level it is lowest (0.014) at −0.30 eV.", "The remaining notes are on the crystal's structure and ground state.", "The magnetic order is undecided, since the lowest states are too close to rank with confidence.", "Spin–orbit coupling takes the ground state's density of states at the Fermi level from 0.50 to 0.75 per eV per atom. So large a change may come from a sharp peak, and is then unreliable."]}, "run_times": {"this_property": ["Our DFT code, r²SCAN single point with density of states (16 atoms, 6×6×6 k-mesh, 10×10×10 k-mesh for the density of states, spin-polarised): 3.3 min on 16 vCPUs (Intel Xeon)."]}}